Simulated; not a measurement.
{"formula": "SrGeO3", "space_group": "Pm-3m", "property": "Seebeck coefficient against doping and temperature", "of": {"carriers": "electrons"}, "method": {"name": "Boltzmann equation at a constant relaxation time, on HSE06's bands with spin–orbit coupling, as our own script fitted them to its levels and r²SCAN's", "program": "The DFT code and BoltzTraP2 26.3.1", "known_error": "In our tests on 16 doped crystals with gaps under 1 eV in r²SCAN, it missed 66 measured coefficients by 20 μV/K in the median, and nine in ten by under 70."}, "notes": ["BoltzTraP2 interpolated the bands from 95 k-points that symmetry leaves distinct, and misses further points near the edges by about 1 meV.", "Each mass is that of one parabolic band with as many electrons and the same conductivity or Seebeck coefficient.", "While one sign of carrier conducts, the coefficient depends on how the relaxation time changes with energy, and not on its length. The second set of values has scattering in proportion to the density of states, which in doped crystals missed measurements by more, nearly always falling short, and sometimes had the wrong sign.", "The highest power factor is sought among the dopings of 10¹⁷ to 10²¹ per cm³ that give the coefficient the carriers' own sign, and leave the Fermi level within 0.5 eV of the gap.", "Doping only moves the Fermi level in the static crystal's bands, which is crude at 10²¹ per cm³. Phonon drag and polarons are left out, and whether the crystal can be so doped or so heated isn't calculated.", "The remaining notes are on the crystal's structure and ground state.", "The measured crystal that matches it was made under high pressure, and may be only metastable at normal pressure.", "A real form can lie above another if it is made at high pressure or temperature. DFT can also misrank two forms, as r²SCAN puts rutile above anatase, and hcp Co above bcc."], "caution": "Some of these results are doubtful; see the notes after them.", "values": {"net_doping_per_cm3": [1e+18, 1e+19, 1e+20, 1e+21], "seebeck_coefficient_microvolt_per_K": {"300 K": [-289, -117, -30, null], "600 K": [-378, -190, -59, null], "900 K": [-431, -239, -86, null]}, "seebeck_coefficient_with_scattering_by_density_of_states_microvolt_per_K": {"300 K": [-242, -83, -16, null], "600 K": [-329, -146, -33, null], "900 K": [-380, -191, -51, null]}, "conductivity_over_relaxation_time_1e18_per_ohm_m_s": {"300 K": [0.14, 1.3, 12, null], "600 K": [0.13, 1.3, 12, null], "900 K": [0.13, 1.3, 12, null]}, "fermi_level_above_the_conduction_band_bottom_eV": {"300 K": [-0.02, 0.08, 0.36, null], "600 K": [-0.09, 0.05, 0.35, null], "900 K": [-0.19, 0.0, 0.34, null]}, "conductivity_mass_in_electron_masses": {"300 K": [0.21, 0.21, 0.24, null], "600 K": [0.21, 0.22, 0.24, null], "900 K": [0.22, 0.22, 0.24, null]}, "seebeck_mass_in_electron_masses": {"300 K": [0.2, 0.2, 0.22, null], "600 K": [0.2, 0.2, 0.22, null], "900 K": [0.21, 0.21, 0.22, null]}, "highest_power_factor_over_relaxation_time_1e10_W_per_m_K2_s": {"300 K": 1.8, "600 K": 5.1, "900 K": 9.3}, "doping_at_that_power_factor_per_cm3": {"300 K": 8e+18, "600 K": 2e+19, "900 K": 4e+19}, "seebeck_coefficient_at_that_power_factor_microvolt_per_K": {"300 K": -134, "600 K": -133, "900 K": -133}, "gap_of_these_bands_eV": 2.01}, "structure": {"cell": {"a": 3.803}, "sites": [["Sr", "1a", 0, 0, 0], ["Ge", "1b", 0.5, 0.5, 0.5], ["O", "3c", 0, 0.5, 0.5]], "relaxed_in": "r²SCAN", "starting_structure": "a measured one from the Crystallography Open Database"}, "ground_state": {"method": "r²SCAN", "program": "dft", "energy_above_hull_meV_per_atom": 84, "magnetic_order": "none"}, "notes_on_the_results": {"notes": ["The bands are r²SCAN's, corrected by a fit to HSE06's own levels at 62 k-points. Near the edges the fit misses a point that is left out of it by about 1 meV, on average.", "The bands have a gap of 2.01 eV, against a gap of 0.95 eV in r²SCAN with spin–orbit coupling.", "Within 0.3 eV of their bottom, the conduction bands have minima at Γ (one valley).", "A null Seebeck coefficient at one doping is where the Fermi level would lie over 0.5 eV beyond the gap, which wasn't calculated.", "The remaining notes are on the crystal's structure and ground state.", "The crystal lies 84 meV per atom above another structure of this formula, a measured one (COD 1530475) in space group P-1.", "At its size, the gap in r²SCAN is typically 20 to 40% too narrow, by our tests, and can be under half the real one."]}, "run_times": {"this_property": ["r²SCAN+SOC single point with band energies, 5 runs (5 atoms, 500 k-points): from 10 s (bands at 2 k-points) to 15 s (bands at 83 k-points) on 4 vCPUs (AMD EPYC), summing to 58 s.", "Gaussian-process model of a hybrid's correction to the bands, 3 runs: 1 to 2 s each on 4 vCPUs, summing to 4 s.", "HSE06+SOC single point with band energies, 2 runs (5 atoms, 128 k-points, light settings): 27 s (bands at 20 k-points) and 34 s (bands at 28 k-points) on 16 vCPUs (AMD EPYC).", "BoltzTraP2, band interpolation and Boltzmann transport (5 atoms, 4 bands, 95 irreducible k-points): 6 s on 4 vCPUs (Intel Xeon).", "BoltzTraP2, band interpolation and search for valleys (5 atoms, 4 bands, 95 irreducible k-points): 4 s on 4 vCPUs (Intel Xeon).", "Together these used 21 vCPU-minutes."]}}